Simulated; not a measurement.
{"property": "adsorption energy", "adsorbate": "H2O2", "adsorbate_name": "hydrogen peroxide", "adsorbate_formula": "H2O2", "surface": "bare NiSi(010), in the setting Pnma, whose b is the shortest axis", "series": ["Adsorption of oxidants on bare NiSi(010), in the setting Pnma, whose b is the shortest axis, changing the oxidant", "Adsorption of H2O2 on bare silicides and aluminides, changing the compound"], "definition": "The energy of the slab with one adsorbate, less those of the relaxed clean slab and the free adsorbate, so that a negative one means binding. It has no zero-point, thermal or spin–orbit term.", "method": "Plane-wave PAW DFT, with a dipole correction and Gaussian smearing of 0.2 eV, extrapolated to none. r²SCAN+rVV10 relaxed the slabs at a cutoff of 570 eV with a shifted 2×2 mesh, and their energies are single points with a shifted 3×3 mesh. rev-vdW-DF2, vdW-DF2 and RPBE each relaxed the lowest structure and its references again, with no search of its own (so a looser form may be lower in it) and with the slab scaled to its own lattice, at 510 eV (570 for vdW-DF2). The free adsorbate is in a box, at Γ with 0.01 eV of smearing. The DFT code's cutoffs are the middle of a smooth edge, and its single points have its search for lower electronic states. The slab's runs have no spin.", "slab": "The slab was cut from the bulk crystal, with 5 atomic layers. The lowest 2 are held at the bulk's places. Its cell has 40 Ni and 40 Si, and one adsorbate on one side, which is 0.89 per nm².", "search": "The learned potential PET-MAD with D3 and another learned potential proposed poses from 208 starts and 48 further moves. DFT took a few steps in 12 trials, and went on to relax 6. The search was for the whole molecule, and didn't look for its reactions, whose products may lie much lower. Starts were put in contact, so a barrier may lie between the gas and a structure here.", "known_errors": "This sort of face wasn't checked against measurements. On others r²SCAN+rVV10 mostly bound small adsorbates too strongly, with mean errors of 23% for atoms, radicals and CO on bare metals, 31% for other molecules there and 41% on bare conducting compounds. Against the RPA on its own structures, on Cu, Ru, Mo and TiN, r²SCAN+rVV10 bound molecules more strongly by 0.42 eV on average (44%, in 38 cases), and atoms and radicals by 0.45 eV (12%, in 17). rev-vdW-DF2 did so by 21% and 13%. In 70 random cases, two searches that were at least as thorough as this one differed by over 0.05 eV in five (by up to 1.2 eV, or about 50%), and in a sixth only one of them found a minimum with the molecule whole. So a lower structure is missed in a few per cent or more. In 25 cases, 1.3 to 2 times the area moved the energy by 0.02 eV on average (1%), and 0.19 at most. On ten metallic faces two more held layers moved CO's and O's energies by 0.06 eV on average (2%), and by 0.13 at most.", "notes": ["This five-layer slab takes a (1×2) distortion of up to 0.5 Å, which is calculated and not a measured one, and an adsorbate can change it.", "The energies here count from a higher, metastable form."], "adsorption_energy_eV": {"r²SCAN+rVV10": -0.94, "rev-vdW-DF2": null, "vdW-DF2": null, "RPBE": null}, "why_null": {"rev-vdW-DF2": "It didn't keep this form in that functional. It is split into OH (bonded to the surface's Si) and OH (bonded to the surface's Ni). Within the adsorbate 1 O–O bond opened. Within the slab 3 Ni–Si bonds formed.", "vdW-DF2": "It didn't keep this form in that functional. It is split into OH (bonded to the surface's Si) and OH (bonded to the surface's Ni). Within the adsorbate 1 O–O bond opened.", "RPBE": "It didn't keep this form in that functional. It is split into OH (bonded to the surface's Si) and OH (bonded to the surface's Ni). Within the adsorbate 1 O–O bond opened."}, "lower_product_from_another_start": {"about": "So in r²SCAN+rVV10 the whole adsorbate is at best metastable. The barrier to this wasn't calculated and may be high, and other products may lie lower.", "binding": "It is split into 2 × OH (bonded to the surface's Si). Within the adsorbate 1 O–O bond opened.", "energy_from_the_same_zero_eV": {"r²SCAN+rVV10": -6.76, "rev-vdW-DF2": null, "vdW-DF2": -5.89, "RPBE": -5.69}, "why_null": {"rev-vdW-DF2": "In that functional the slab distorted far from the adsorbate, so its energy isn't that of binding alone."}}, "log10_of_the_desorption_rate_per_s": {"about": "Only an estimate, which takes the binding energy for the barrier. Its prefactor of 1e15 per second is assumed, and could be off by two or three powers of ten. Each 0.1 eV of error in the energy is about another, and r²SCAN+rVV10 mostly binds too strongly, so the true rate is probably higher. A reaction may come first.", "150 °C": {"r²SCAN+rVV10": 4}, "300 °C": {"r²SCAN+rVV10": 7}}, "in_r²SCAN+rVV10": {"geometry": {"about": "A bond here is a distance within 0.4 Å of the sum of two covalent radii, or 0.3 Å with H.", "binding": "1 of its O is bonded to 1 Si of the surface.", "bonds_to_the_surface": {"adsorbate O (which had bonds to 1 H and 1 O) to surface Si": {"ang": [1.88], "bond_index_ICOBI": [0.46]}}, "height_of_its_lowest_O_over_the_outermost_Ni_and_Si_ang": 1.63, "its_most_changed_bonds_free_and_adsorbed_ang": {"O–H": [[0.965, 1.017], [0.966, 0.995]], "O–O": [[1.451, 1.47]]}, "angles_free_and_adsorbed_deg": {"at its bonded O": [[100.2], [105.5]]}, "largest_move_in_the_slab_but_for_H_ang": {"Si": 0.11}, "shortest_distance_to_its_periodic_images_ang": 8.72}, "parts_of_the_energy_eV": {"straining_the_slab": 0.04, "straining_the_adsorbate": 0.11, "joining_the_two_in_those_shapes": -1.09}, "rVV10's_term_within_the_whole_eV": -0.19, "bader_charges_e": {"net_on_the_adsorbate's_atoms": -0.24, "at_its_closest_bonds_before_and_after": {"adsorbate O (which had bonds to 1 H and 1 O)": [-0.57, -0.83], "surface Si": [0.27, 0.7]}}, "dipole_of_the_free_adsorbate_debye": 1.75, "work_function_clean_and_covered_eV": [4.81, 4.85], "vibrations": {"about": "Harmonic and unscaled. The slab is fixed but for atoms bonded to the adsorbate (unless 6.5 or more times as heavy as their partner), so some modes are partly the slab's. The zero-point change is with all of it fixed. The adsorbed list has only modes with over 12% of their kinetic energy on the adsorbate. Modes against the surface are rough, and those under 100 cm⁻¹ aren't listed.", "free_per_cm": [3758, 3757, 1439, 1333, 942, 377], "adsorbed_per_cm": [3188, 2696, 1445, 1205, 782, 729, 437, 351, 339, 256, 176, 155], "change_of_zero_point_energy_on_adsorption_eV": -0.02}, "other_relaxed_structures": [{"binding": "1 of its O is bonded to 1 Si of the surface.", "closest_bonds": ["adsorbate O (which had bonds to 1 H and 1 O) to surface Si, 1.89 Å"], "energy_from_the_same_zero_eV": -0.84}, {"binding": "1 of its O is bonded to 1 Ni of the surface.", "closest_bonds": ["adsorbate O (which had bonds to 1 H and 1 O) to surface Ni, 2.06 Å"], "energy_from_the_same_zero_eV": -0.74}], "structure": {"about": "In Å, from the slab's nearest atom, with z along the outward normal.", "cell_ang": [[10.179, 0.0, 0.0], [0.0, 11.095, 0.0], [0.0, 0.0, 24.0]], "adsorbate": ["O 0.60 -0.72 1.63", "O 1.15 0.26 2.57", "H 1.35 -1.39 1.46", "H 1.37 1.00 1.95"], "nearest_atoms_of_the_slab": ["Si 0.00 0.00 0.00", "Si 2.58 -2.72 0.14", "Ni 0.89 2.18 -0.12", "Ni 3.38 1.44 0.02", "Ni 0.97 -1.66 -1.43", "Ni 0.86 -4.14 0.02", "Si 1.91 0.54 -1.42", "Si 2.67 3.67 0.01", "Ni -1.70 1.45 0.00", "Ni 3.51 -1.08 -1.36", "Ni -1.58 -1.07 -1.33"]}}, "orbital_levels_from_the_vacuum_eV": {"about": "An empty level within 1.2 eV of the vacuum is left out.", "r²SCAN+rVV10": {"free_adsorbate": {"highest_filled": -6.84}}}, "runs_below": "They are those on the slab with its adsorbate, and any that ran out of memory. The references' had like inputs, and are left out with their warnings. The first steps were stopped after six on purpose, which the DFT code can call a failure.", "run_times": ["relaxations with a learned potential, and not DFT (84 atoms): 30 s on one shared H100.", "search for poses with the learned potential PET-MAD-S 1.6.0 and D3 (84 atoms): 1,227 s on 16 vCPUs (AMD EPYC).", "r²SCAN+rVV10 first steps from several poses in the DFT code, 4 runs (84 atoms): 215 to 686 s each on 8 vCPUs (AMD EPYC).", "r²SCAN+rVV10 relaxation, 5 runs (84 atoms): 52 to 295 s each on 8 vCPUs (AMD EPYC, Intel Xeon).", "r²SCAN+rVV10 forces at displaced structures, for vibrations, in the DFT code (84 atoms): 2,234 s on 8 vCPUs (Intel Xeon).", "r²SCAN+rVV10 single point, 4 runs (84 atoms): 239 to 1,598 s each on 8 vCPUs (AMD EPYC, Intel Xeon).", "rev-vdW-DF2 relaxation, 2 runs (84 atoms): 523 to 1,505 s each on 8 vCPUs (Intel Xeon).", "rev-vdW-DF2 single point, 2 runs (84 atoms): 76 to 91 s each on 8 vCPUs (AMD EPYC).", "vdW-DF2 relaxation, 2 runs (84 atoms): 585 to 1,074 s each on 8 vCPUs (Intel Xeon).", "vdW-DF2 single point, 2 runs (84 atoms): 104 to 130 s each on 8 vCPUs (Intel Xeon).", "RPBE relaxation, 2 runs (84 atoms): 182 to 359 s each on 8 vCPUs (AMD EPYC, Intel Xeon).", "RPBE single point, 2 runs (84 atoms): 81 to 112 s each on 8 vCPUs (AMD EPYC, Intel Xeon)."]}